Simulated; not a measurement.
{"formula": "Cs3SbO4", "space_group": "Pnma", "property": "band gap", "method": {"name": "HSE06, without phonons or spin–orbit coupling, but for the values that name the coupling", "program": "dft", "known_error": "In our tests on crystals other than halides to which it gave 4 to 6 eV, HSE06 missed 14 measured band gaps by 0.4 eV on average, nearly always too narrow, and 28 edges of absorption by as much, either way."}, "notes": ["The change that spin–orbit coupling makes to the gap is from HSE06 made self-consistent with it."], "values": {"band_gap_eV": 4.65, "gap_type": "direct", "valence_top_at": "Γ", "conduction_bottom_at": "Γ", "least_direct_gap_eV": 4.65, "band_gap_with_spin_orbit_eV": 4.64, "least_direct_gap_with_spin_orbit_eV": 4.64}, "structure": {"cell": {"a": 12.77, "b": 9.143, "c": 6.795}, "sites": [["Cs", "4c", 0.0759, 0.25, 0.1497], ["Cs", "8d", 0.1468, 0.0057, 0.7], ["Sb", "4c", 0.3883, 0.25, 0.7735], ["O", "4c", 0.0054, 0.25, 0.5562], ["O", "4c", 0.2663, 0.25, 0.9309], ["O", "8d", 0.1102, 0.5798, 0.1173]], "relaxed_in": "r²SCAN+rVV10", "starting_structure": "a calculated one from the Materials Project"}, "ground_state": {"method": "r²SCAN+rVV10", "program": "dft", "energy_above_hull_meV_per_atom": 0, "band_gap_eV": 3.55, "band_gap_with_spin_orbit_eV": 3.55, "magnetic_order": "none"}, "run_times": {"this_property": ["HSE06 single point with band energies (32 atoms, 8 k-points, bands at 4 k-points): 29 s on 32 vCPUs (AMD EPYC).", "HSE06 single point (32 atoms, 8 k-points): 16 s on 32 vCPUs (AMD EPYC).", "HSE06+SOC single point (32 atoms, 8 k-points): 71 s on 32 vCPUs (AMD EPYC).", "Together these used 62 vCPU-minutes."]}}